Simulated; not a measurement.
{"formula": "MgFeSi2O6", "space_group": "C2/c", "property": "dielectric response", "method": {"name": "r²SCAN+U (U = 2.5 eV on Fe) finite displacements for the vibrations and the Born charges, by forces and Berry phases, and HSE06 perturbation theory for the electronic permittivity, at 0 K, in its magnetic order", "program": "dft", "known_error": "In our tests of this method on magnetic insulators in which HSE06 gave a value, most of them with a U, the electronic permittivity was typically 5% from the measured one (12 crystals, whose mean errors reached 10%), and the static one typically 7% (15, many measured at room temperature, whose mean errors reached 21%)."}, "notes": ["Perturbation theory here doesn't take r²SCAN with spin, so the electronic permittivity is HSE06's, on the same structure.", "The indices and the reflectance, at normal incidence, hold well below the gap and above the vibrations, and the polarisability is by Clausius and Mossotti's relation. A single permittivity is a mean over directions, and the single index and the reflectance follow from the mean electronic permittivity. The principal indices are listed lowest first, and the birefringence is their spread.", "Tensors have x along a and y in the plane of a and b, and a Born tensor is that of the atom at its site's listed position, with a row for each direction of the field. An element's sites are numbered in the structure's order.", "The listed frequencies are harmonic, at Γ and transverse, with each degenerate set given once. Stability away from Γ wasn't calculated.", "The remaining notes are on the crystal's structure and ground state.", "In our tests on oxides, the gap in r²SCAN with a U missed measured ones by 0.5 eV on average, and was about as often too wide as too narrow.", "r²SCAN+U can choose the wrong magnetic order, or give one to a crystal that really has none."], "caution": "The crystal's structure or ground state is in some doubt; see the notes after the results.", "values": {"static_permittivity": 7.0, "electronic_permittivity": 2.85, "ionic_permittivity": 4.15, "refractive_index": 1.69, "principal_refractive_indices": [1.683, 1.691, 1.694], "birefringence": 0.011, "reflectance_below_the_gap": 0.066, "electronic_polarisability_Å3_per_formula_unit": 10.1, "static_permittivity_tensor": [[7.42, 0, -0.24], [0, 7.4, 0], [-0.24, 0, 6.19]], "electronic_permittivity_tensor": [[2.86, 0, 0.01], [0, 2.83, 0], [0.01, 0, 2.87]], "born_charges_e": [{"site": "Mg", "mean": 2.08, "tensor": [[2.01, 0, 0.12], [0, 2.15, 0], [0.14, 0, 2.08]]}, {"site": "Fe", "mean": 2.29, "tensor": [[2.28, 0, -0.11], [0, 2.4, 0], [-0.1, 0, 2.19]]}, {"site": "Si", "mean": 3.26, "tensor": [[3.29, 0.24, -0.03], [0.16, 3.11, 0.22], [-0.01, 0.34, 3.39]]}, {"site": "O1", "mean": -1.79, "tensor": [[-1.79, -0.7, 0.02], [-0.66, -2.09, -0.12], [-0.02, -0.1, -1.48]]}, {"site": "O2", "mean": -1.82, "tensor": [[-2.12, -0.09, -0.3], [-0.06, -1.56, 0.02], [-0.27, 0, -1.78]]}, {"site": "O3", "mean": -1.84, "tensor": [[-1.52, 0.49, 0.31], [0.42, -1.74, -0.62], [0.28, -0.62, -2.26]]}], "infrared_active_frequencies_cm-1": [145, 179, 187, 233, 253, 264, 275, 289, 319, 333, 377, 383, 408, 418, 462, 481, 483, 520, 521, 616, 745, 891, 933, 944, 999, 1026, 1058], "permittivity_that_each_adds": [0.0, 0.21, 0.43, 0.41, 0.03, 0.0, 0.47, 0.4, 0.09, 0.02, 0.19, 0.0, 0.12, 0.14, 0.05, 0.2, 0.59, 0.05, 0.01, 0.08, 0.0, 0.08, 0.16, 0.2, 0.06, 0.1, 0.07], "other_optical_frequencies_cm-1": [110, 123, 135, 169, 180, 189, 201, 249, 253, 289, 307, 314, 318, 343, 353, 400, 445, 462, 491, 496, 549, 556, 657, 726, 871, 935, 996, 1005, 1027, 1028], "highest_polar_longitudinal_frequency_cm-1": 1138}, "measured": ["Measured on MgFeSi2O6 (phase not stated): refractive index 1.7268 (at 589 nm, greatest principal value).", "Measured on MgFeSi2O6 (phase not stated): refractive index 1.724 (at 589 nm, middle principal value).", "Measured on FeMgSi2O6 (phase not stated): refractive index 1.7079 (at 589 nm, least principal value)."], "structure": {"cell": {"a": 10.073, "b": 8.881, "c": 5.358, "beta": 112.02}, "sites": [["Mg", "4e", 0, 0.2614, 0.25], ["Fe", "4e", 0, 0.9031, 0.25], ["Si", "8f", 0.2063, 0.4117, 0.6959], ["O", "8f", 0.1184, 0.2582, 0.6494], ["O", "8f", 0.121, 0.096, 0.1765], ["O", "8f", 0.1523, 0.5288, 0.8779]], "relaxed_in": "r²SCAN+U (U = 2.5 eV on Fe)", "starting_structure": "a calculated one from the Materials Project"}, "ground_state": {"method": "r²SCAN+U", "program": "dft", "energy_above_hull_meV_per_atom": 32, "magnetic_order": "antiferromagnetic"}, "notes_on_the_results": {"notes": ["Of the 4.15 that the ions add to the mean permittivity, 0.59 comes from the vibration at 483 cm⁻¹ (kinetic energy 61% O and 32% Si), 0.47 from that at 275 cm⁻¹ (54% O, 22% Mg, 13% Si and 10% Fe) and 0.43 from that at 187 cm⁻¹ (55% O, 31% Fe and 12% Si). The lowest vibration that adds 0.1 or more is at 179 cm⁻¹ (50% Fe, 28% O and 13% Mg), and adds 0.21. The polar vibrations' mean frequency, weighted by what each adds and taken over inverse squares, is 298 cm⁻¹.", "The lowest optical vibration's kinetic energy is 71% O and 26% Si, and the highest one's 61% O and 39% Si.", "The structure's symmetry forbids piezoelectricity.", "For comparison, the crystal was relaxed again and calculated wholly in PBEsol, with a U of 3.5 eV on Fe. Its volume there is 0.2% larger. Its gap on the k-mesh is then 2.68 eV. That gives a mean electronic permittivity of 3.15 and a static one of 7.56, with the lowest vibration at 107 cm⁻¹. That relaxation, and any run in PBEsol with phonons or Berry phases, count in this record's times, but not in its values.", "The remaining notes are on the crystal's structure and ground state.", "The crystal's relaxation moved far from the starting structure.", "The crystal lies 32 meV per atom above another structure of this formula, one from the Materials Project in space group Pbca."]}, "run_times": {"this_property": ["r²SCAN+U finite-difference Γ-point phonons with their ground state (40 atoms, 45 k-points, spin-polarised): 40 min on 16 vCPUs (Intel Xeon).", "r²SCAN+U single point with Berry-phase polarisation, 31 runs (40 atoms, 72 k-points, spin-polarised): 28 s to 5.6 min each on 16 vCPUs, summing to 87 min.", "HSE06 single point (40 atoms, 12 k-points, spin-polarised): 8.9 min on 16 vCPUs (Intel Xeon).", "HSE06 DFPT permittivity and Born charges with their ground state (40 atoms, 12 k-points, further k-points of its own for the field's response, spin-polarised): 8.0 min on 32 vCPUs (Intel Xeon).", "PBEsol+U single point, 3 runs (40 atoms, spin-polarised): from 17 s (24 k-points) to 51 s (96 k-points) on 4 vCPUs, summing to 1.9 min.", "PBEsol+U search for the lowest filling of the orbitals (40 atoms, 6 k-points, spin-polarised, light settings): 77 s on 4 vCPUs (Intel Xeon).", "PBEsol+U relaxation (40 atoms, 24 k-points, spin-polarised, 6 steps): 38 s on 4 vCPUs (Intel Xeon 6975P-C).", "PBEsol+U single point with band energies (40 atoms, 96 k-points, bands at 46 k-points, spin-polarised): 34 s on 16 vCPUs (AMD EPYC).", "PBEsol+U single point with band energies (40 atoms, 96 k-points, bands at 10 k-points, spin-polarised): 90 s on 4 vCPUs (Intel Xeon).", "PBEsol+U DFPT Γ-point phonons, permittivity and Born charges with their ground state (40 atoms, 45 k-points, 96-point k-mesh for the field's response in a reduced basis, spin-polarised): 4.3 h on 16 vCPUs (Intel Xeon).", "Together these used 109 vCPU-hours."]}}